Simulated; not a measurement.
{"formula": "SrPd6Si4", "space_group": "P-6m2", "property": "optical response and colour of a metal", "method": {"name": "r²SCAN", "program": "dft", "known_error": "In our tests on 21 metals, its reflectance near 633 nm missed the measured one by 4 percentage points in the median, but by 19 to 28 in copper, TiN and AuAl₂, and in an earlier test by 38 in VN."}, "notes": ["The spectrum is that of independent particles, without local fields or spin–orbit coupling. The free electrons' damping isn't calculated, but taken as 0.1 eV. The transitions between bands are smeared by 0.1 eV, and their lifetimes, which would smooth peaks and dips, are left out.", "A reflectance is a flat surface's at normal incidence, and the colour is that of its mirror reflection in daylight. They and ε are means over polarisations. The film is free-standing and has that mean ε, and the sunlight is AM1.5G. The sphere is far smaller than the wavelength, and a value for a range is a mean over photon energy. The dip is the lowest clear local minimum from 390 to 750 nm, and its place is only rough.", "The lowest plasmon is taken as the first energy at which ε₁ rises through zero with an ε₂ under 2, or under 5 if that zero is sharp. The strongest peak of energy loss can lie far higher. Over 8 eV ε₁ often grazes zero, so the plasmon can be many eV wide, and another zero could have counted. Its energy hasn't been tested against measurement."], "values": {"unscreened_plasma_energy_of_free_electrons_eV": 3.89, "least_unscreened_plasma_energy_over_polarisations_eV": 3.21, "polarisation_of_plasmon_and_onset": "along c", "lowest_plasmon_eV": 17.07, "interband_onset_eV": null, "reflectance_percent": {"450 nm": 43, "550 nm": 46, "633 nm": 51, "650 nm": 53}, "permittivity_at_633_nm": {"ε1": -3.6, "ε2": 12}, "dip_in_reflectance": {"wavelength_nm": 470, "reflectance_percent": 42}, "interband_ε2": {"0.5 eV": 59, "0.75 eV": 45, "1 eV": 45, "1.25 eV": 37, "1.5 eV": 20, "2 eV": 11, "3 eV": 12, "5 eV": 6.7}, "plasmonic_quality_−ε1/ε2_at_633_nm": 0.3, "colour_CIELAB": {"L*": 74, "a*": 2, "b*": 4, "C*": 4}, "sunlight_absorbed_by_an_opaque_piece_percent": 40, "daylight_through_a_10_nm_film_percent": 36, "width_of_hyperbolic_range_eV": 0.0, "absorption_of_a_small_sphere_in_water_um2_per_um3": {"400 to 700 nm": 20, "700 to 1350 nm": 5.5}, "mean_interband_ε2_from_800_to_2500_nm": 41}, "structure": {"cell": {"a": 7.063, "c": 4.004}, "sites": [["Sr", "1a", 0, 0, 0], ["Pd", "3j", 0.533, 0.467, 0], ["Pd", "3k", 0.2008, 0.7992, 0.5], ["Si", "1c", "1/3", "2/3", 0], ["Si", "3k", 0.7977, 0.2023, 0.5]], "relaxed_in": "r²SCAN", "starting_structure": "a calculated one from the Alexandria database"}, "ground_state": {"method": "r²SCAN", "program": "dft", "energy_above_hull_meV_per_atom": 5, "magnetic_order": "none"}, "notes_on_the_results": {"notes": ["The free electrons' plasma energy is 3.89 eV (3.2 across c and 5.0 along c). The plasmon is given for light polarised along c, where the crystal conducts best. That polarisation's ε₁ first rises through zero at 2.06 eV, but with an ε₂ of 7.8 that is too damped to count as a plasmon. The lowest zero that is sharp, or has little loss, is the plasmon at 17.07 eV.", "For light polarised along c, the ε₂ of the transitions between bands is already over 1 at 0.3 eV, the lowest energy that is looked at, so no onset is given. A clear window, in which it stays under 1 just above the plasmon, is looked for only where the plasmon lies under 5 eV.", "At 633 nm, by axis, ε is −4.4 + 14i across c and −2.0 + 8.0i along c. Depending on the polarisation, it reflects 55% across c and 45% along c, a contrast of 10 points.", "The absorption of a small sphere of it in water has no strong, clear peak between 0.5 and 5 eV, but rises to 57 μm² per μm³ by 5 eV. The sphere's plasmon needs ε₁ near −3.5 and a small ε₂.", "From 2.06 eV to 3.58 eV, ε₁ is negative for one polarisation and positive for another, and that is the widest of several such stretches. But to count as hyperbolic it has to be larger in size than ε₂ in both, and no such range is 0.05 eV wide. Within that stretch it comes nearest at 3.12 eV, where ε is −2.2 + 11i across c and 4.4 + 11i along c."]}, "run_times": {"this_property": ["r²SCAN single point with independent-particle optics (11 atoms, 396 k-points, 88 empty bands, k·p interpolation between the k-points): 60 min on 4 vCPUs (AMD EPYC)."]}}